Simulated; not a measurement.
{"formula": "Bi2SiO5", "space_group": "Cmc2_1", "property": "Seebeck coefficient against doping and temperature", "of": {"carriers": "holes"}, "method": {"name": "Boltzmann equation at a constant relaxation time, on r²SCAN's bands with spin–orbit coupling", "program": "The DFT code and BoltzTraP2 26.3.1", "known_error": "In our only tests with gaps over 1 eV in r²SCAN, on three oxides and TiCoSb, whose gaps reach 2.2 eV, it fell short of all 14 measured coefficients, typically by a third."}, "notes": ["BoltzTraP2 interpolated the bands from 195 k-points that symmetry leaves distinct, and misses further points near the edges by about 1 meV.", "Each mass is that of one parabolic band with as many holes and the same conductivity or Seebeck coefficient.", "The values without an axis are for grains of all orientations side by side.", "While one sign of carrier conducts, the coefficient depends on how the relaxation time changes with energy, and not on its length. The second set of values has scattering in proportion to the density of states, which in doped crystals missed measurements by more, nearly always falling short, and sometimes had the wrong sign.", "Doping only moves the Fermi level in the static crystal's bands, which is crude at 10²¹ per cm³. Phonon drag and polarons are left out, and whether the crystal can be so doped or so heated isn't calculated.", "The remaining notes are on the crystal's structure and ground state.", "With spin–orbit coupling a gap in r²SCAN is usually too narrow, so it needn't be nearer the real one than the gap without."], "caution": "Some of these results are doubtful; see the notes after them.", "structure": {"cell": {"a": 15.232, "b": 5.491, "c": 5.341}, "sites": [["Bi", "8b", 0.1654, 0.2186, 0], ["Si", "4a", 0, 0.3224, 0.4383], ["O", "4a", 0, 0.4777, 0.7037], ["O", "8b", 0.0909, 0.1742, 0.418], ["O", "8b", 0.2512, 0.4865, 0.2249]], "relaxed_in": "r²SCAN", "starting_structure": "a calculated one from the Materials Project"}, "values": {"net_doping_per_cm3": [1e+18, 1e+19, 1e+20, 1e+21], "seebeck_coefficient_microvolt_per_K": {"300 K": [586, 388, 200, 71], "600 K": [691, 493, 299, 132], "900 K": [754, 556, 359, 176]}, "seebeck_coefficient_with_scattering_by_density_of_states_microvolt_per_K": {"300 K": [527, 330, 145, -2], "600 K": [617, 419, 224, 49], "900 K": [678, 479, 282, 97]}, "seebeck_coefficient_by_axis_microvolt_per_K": {"a": {"300 K": [582, 384, 196, 64], "600 K": [682, 484, 289, 120], "900 K": [739, 541, 344, 158]}, "b": {"300 K": [590, 393, 202, 56], "600 K": [689, 491, 296, 132], "900 K": [769, 570, 375, 199]}, "c": {"300 K": [608, 411, 226, 116], "600 K": [740, 542, 348, 174], "900 K": [794, 596, 399, 208]}}, "conductivity_over_relaxation_time_1e18_per_ohm_m_s": {"300 K": [0.018, 0.18, 1.7, 13], "600 K": [0.013, 0.13, 1.3, 9.7], "900 K": [0.0092, 0.091, 0.9, 7.5]}, "conductivity_over_relaxation_time_by_axis_1e18_per_ohm_m_s": {"a": {"300 K": [0.038, 0.38, 3.7, 25], "600 K": [0.027, 0.27, 2.6, 19], "900 K": [0.018, 0.18, 1.7, 14]}, "b": {"300 K": [0.0099, 0.099, 0.97, 6.8], "600 K": [0.0072, 0.072, 0.7, 5.2], "900 K": [0.0052, 0.052, 0.51, 4.3]}, "c": {"300 K": [0.0053, 0.053, 0.54, 5.9], "600 K": [0.0053, 0.053, 0.53, 5.2], "900 K": [0.0046, 0.046, 0.46, 4.3]}}, "fermi_level_below_the_valence_band_top_eV": {"300 K": [-0.11, -0.05, 0.02, 0.14], "600 K": [-0.29, -0.17, -0.05, 0.1], "900 K": [-0.51, -0.33, -0.15, 0.05]}, "conductivity_mass_in_electron_masses": {"300 K": [1.6, 1.6, 1.6, 2.2], "600 K": [2.2, 2.2, 2.2, 2.9], "900 K": [3.1, 3.1, 3.1, 3.8]}, "seebeck_mass_in_electron_masses": {"300 K": [2.0, 2.0, 2.1, 2.4], "600 K": [2.3, 2.3, 2.3, 2.5], "900 K": [2.5, 2.5, 2.5, 2.6]}, "highest_power_factor_over_relaxation_time_1e10_W_per_m_K2_s": {"300 K": 7.5, "600 K": 17, "900 K": 23}, "doping_at_that_power_factor_per_cm3": {"300 K": 2e+20, "600 K": 6e+20, "900 K": 1e+21}, "seebeck_coefficient_at_that_power_factor_microvolt_per_K": {"300 K": 138, "600 K": 160, "900 K": 176}, "gap_of_these_bands_eV": 2.96}, "ground_state": {"method": "r²SCAN", "program": "dft", "energy_above_hull_meV_per_atom": 11, "magnetic_order": "none"}, "notes_on_the_results": {"notes": ["The bands have a gap of 2.96 eV, against a gap of 3.31 eV without spin–orbit coupling.", "Within 0.3 eV of their top, the valence bands have maxima at Γ (one valley) and at the zone-boundary point k = (0.5, 0.5, 0.5) (one valley, 0.25 eV lower). Here k is in the reciprocal axes of the conventional cell. Valleys with a barrier of under 15 meV between them count as one.", "The highest power factor is sought among the dopings of 10¹⁷ to 10²¹ per cm³ that give the coefficient the carriers' own sign, and leave the Fermi level within 0.5 eV of the gap. At 900 K it is still rising at one of those limits.", "The remaining notes are on the crystal's structure and ground state.", "Without spin–orbit coupling, a wide gap in r²SCAN of an oxide of Bi is typically within about 10% of the measured edge of absorption."]}, "run_times": {"this_property": ["r²SCAN+SOC single point with band energies, 3 runs (16 atoms, 36 k-points): from 83 s (bands at 42 k-points) to 2.7 min (bands at 100 k-points) on 16 vCPUs (AMD EPYC), summing to 6.7 min.", "BoltzTraP2, band interpolation and Boltzmann transport (16 atoms, 22 bands, 195 irreducible k-points): 9 s on 4 vCPUs (AMD EPYC).", "BoltzTraP2, band interpolation and search for valleys (16 atoms, 22 bands, 195 irreducible k-points): 3 s on 4 vCPUs (AMD EPYC).", "Together these used 1.8 vCPU-hours."]}}